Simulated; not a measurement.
{"material": "amorphous BaTiO₃ on GaN", "family": "amorphous insulators on GaN and silicon carbide", "design": {"channel": "GaN", "host": "Ti", "guest": "Ba", "share": 0.5, "nitrogen": 0}, "what": "one periodic stack of amorphous BaTiO₃ and GaN(0001), with two interfaces", "formula": "Ba20Ga120Ti20H18N120O69", "method": "Quenched from the melt with the learned potential PET-MAD, and partly relaxed in r²SCAN with the channel's inner planes held. The barriers use this stack's line-up, HSE06 edges for the channel, and dielectric-dependent PBE0 edges for the vibrating glass. The channel is two mirrored halves, whose backs are capped with hydrogen and face each other across a gap.", "check_against_measurements": {"summary": "Barriers for holes were compared with 18 photoemission values from three groups, mostly of simple oxides on GaN. A change of insulator within one group's values was 0.63 eV off, against 1.03 eV for predicting no change, but among the metal oxides alone it was hardly better than predicting no change. Barriers for electrons failed the same check (1.6 eV off, no better than no change), and oxynitrides, the interface's own dipole and the other properties are unchecked.", "properties": {"barrier for holes": {"bar": "missed, with an error in a change of 0.63 eV, where 0.5 was allowed and predicting no change gives 1.03", "least_change_taken_as_resolved": "0.65 eV"}}, "failed": {"barrier for electrons": "an error in a change of 1.63 eV, against a bar of 0.50 and 1.60 for predicting no change"}}, "known_limit": "Against 12 measured cases on GaN and SiC, ten of this method's conduction edges were within about 0.8 eV, as often high as low. MgO's was about 3 eV too low, and that of an oxide of Al and Ti 1.5 eV too high. So a change in the barrier for electrons between insulators was no better than predicting none.", "caveats": ["By our own rule, a cell is partly crystallised if its cations' strongest Bragg peak is over half a perfect crystal's. Glassy ones have 0.15 to 0.4 of it, and some lie between.", "The hybrid's gaps of these glasses can miss those of real films by about 2 eV either way. Silica's is 9.9 eV against a measured 8.9 (Afanas'ev and Stesmans, 2000), and MgO's barriers on GaN are 2.3 eV for holes and 0.1 for electrons, against a measured 1.2 and 2.8 (Supardan and colleagues, 2019)."], "against_photoemission": "This very pair wasn't compared. In the check's TiO₂ on GaN, the insulator's conduction edge over the channel's valence edge is 0.53 eV above one group's measured value, and the barrier for holes is 0.34 eV above one group's measured value. This design may miss by another amount.", "quench_ps": 13.8, "partly_crystallised": false, "strongest_bragg_peak_of_the_cations": 0.227, "barriers_ev": {"electrons": 1.583, "holes": 1.152}, "r2scan_gap_at_one_k_point_ev": 2.345, "largest_force_left_ev_angstrom": 0.084, "structure_from_learned_potential": {"lattice_angstrom": [[9.567, 5.524, 0.0], [-9.567, 5.524, 0.0], [0.0, 0.0, 48.75]], "sites_fractional": [["Ga", 0.0007, 0.5068, 0.5754], ["Ga", 0.1663, 0.8364, 0.5745], ["Ga", 0.9976, 0.0011, 0.5769], ["Ga", 0.1675, 0.3375, 0.5743], ["Ga", 0.335, 0.6711, 0.575], ["Ga", 0.335, 0.1688, 0.5748], ["Ga", 0.5028, 0.5015, 0.574], ["Ga", 0.6649, 0.8347, 0.5792], ["Ga", 0.5014, 0.0026, 0.5748], ["Ga", 0.6674, 0.3322, 0.5748], ["Ga", 0.8339, 0.6699, 0.5748], ["Ga", 0.8347, 0.1691, 0.5746], ["N", 0.1673, 0.6697, 0.5618], ["N", 0.3337, 0.0028, 0.5617], ["N", 0.1654, 0.1684, 0.5628], ["N", 0.335, 0.503, 0.5628], ["N", 0.5023, 0.8363, 0.5622], ["N", 0.5007, 0.3332, 0.5615], ["N", 0.668, 0.6716, 0.5623], ["N", 0.8326, 0.0005, 0.5633], ["N", 0.6677, 0.1675, 0.5621], ["N", 0.833, 0.5018, 0.562], ["N", 0.9999, 0.8371, 0.5627], ["N", 0.0018, 0.3385, 0.5621], ["Ga", 0.1668, 0.6668, 0.5221], ["Ga", 0.3336, 0.0004, 0.522], ["Ga", 0.1661, 0.1663, 0.5225], ["Ga", 0.3336, 0.5006, 0.5222], ["Ga", 0.5012, 0.8338, 0.5226], ["Ga", 0.5001, 0.3331, 0.5219], ["Ga", 0.6672, 0.6684, 0.5225], ["Ga", 0.8327, 0.999, 0.523], ["Ga", 0.6667, 0.1666, 0.5221], ["Ga", 0.8334, 0.5002, 0.5222], ["Ga", 1.0, 0.8341, 0.5224], ["Ga", 0.0001, 0.3341, 0.5221], ["N", 0.0, 0.5, 0.5091], ["N", 0.1667, 0.8333, 0.5091], ["N", 0.0, 0.0, 0.5091], ["N", 0.1667, 0.3333, 0.5091], ["N", 0.3333, 0.6667, 0.5091], ["N", 0.3333, 0.1667, 0.5091], ["N", 0.5, 0.5, 0.5091], ["N", 0.6667, 0.8333, 0.5091], ["N", 0.5, 0.0, 0.5091], ["N", 0.6667, 0.3333, 0.5091], ["N", 0.8333, 0.6667, 0.5091], ["N", 0.8333, 0.1667, 0.5091], ["Ga", 0.0, 0.5, 0.469], ["Ga", 0.1667, 0.8333, 0.469], ["Ga", 0.0, 0.0, 0.469], ["Ga", 0.1667, 0.3333, 0.469], ["Ga", 0.3333, 0.6667, 0.469], ["Ga", 0.3333, 0.1667, 0.469], ["Ga", 0.5, 0.5, 0.469], ["Ga", 0.6667, 0.8333, 0.469], ["Ga", 0.5, 0.0, 0.469], ["Ga", 0.6667, 0.3333, 0.469], ["Ga", 0.8333, 0.6667, 0.469], ["Ga", 0.8333, 0.1667, 0.469], ["N", 0.1667, 0.6667, 0.4559], ["N", 0.3333, 1.0, 0.4559], ["N", 0.1667, 0.1667, 0.4559], ["N", 0.3333, 0.5, 0.4559], ["N", 0.5, 0.8333, 0.4559], ["N", 0.5, 0.3333, 0.4559], ["N", 0.6667, 0.6667, 0.4559], ["N", 0.8333, 1.0, 0.4559], ["N", 0.6667, 0.1667, 0.4559], ["N", 0.8333, 0.5, 0.4559], ["N", 0.0, 0.8333, 0.4559], ["N", 1.0, 0.3333, 0.4559], ["Ga", 0.1667, 0.6667, 0.4157], ["Ga", 0.3333, 1.0, 0.4157], ["Ga", 0.1667, 0.1667, 0.4157], ["Ga", 0.3333, 0.5, 0.4157], ["Ga", 0.5, 0.8333, 0.4157], ["Ga", 0.5, 0.3333, 0.4157], ["Ga", 0.6667, 0.6667, 0.4157], ["Ga", 0.8333, 1.0, 0.4157], ["Ga", 0.6667, 0.1667, 0.4157], ["Ga", 0.8333, 0.5, 0.4157], ["Ga", 0.0, 0.8333, 0.4157], ["Ga", 1.0, 0.3333, 0.4157], ["N", 0.0, 0.5, 0.4026], ["N", 0.1667, 0.8333, 0.4026], ["N", 0.0, 0.0, 0.4026], ["N", 0.1667, 0.3333, 0.4026], ["N", 0.3333, 0.6667, 0.4026], ["N", 0.3333, 0.1667, 0.4026], ["N", 0.5, 0.5, 0.4026], ["N", 0.6667, 0.8333, 0.4026], ["N", 0.5, 0.0, 0.4026], ["N", 0.6667, 0.3333, 0.4026], ["N", 0.8333, 0.6667, 0.4026], ["N", 0.8333, 0.1667, 0.4026], ["Ga", 0.0, 0.5, 0.3624], ["Ga", 0.1667, 0.8333, 0.3624], ["Ga", 0.0, 0.0, 0.3624], ["Ga", 0.1667, 0.3333, 0.3624], ["Ga", 0.3333, 0.6667, 0.3624], ["Ga", 0.3333, 0.1667, 0.3624], ["Ga", 0.5, 0.5, 0.3624], ["Ga", 0.6667, 0.8333, 0.3624], ["Ga", 0.5, 0.0, 0.3624], ["Ga", 0.6667, 0.3333, 0.3624], ["Ga", 0.8333, 0.6667, 0.3624], ["Ga", 0.8333, 0.1667, 0.3624], ["N", 0.1667, 0.6667, 0.3493], ["N", 0.3333, 1.0, 0.3493], ["N", 0.1667, 0.1667, 0.3493], ["N", 0.3333, 0.5, 0.3493], ["N", 0.5, 0.8333, 0.3493], ["N", 0.5, 0.3333, 0.3493], ["N", 0.6667, 0.6667, 0.3493], ["N", 0.8333, 1.0, 0.3493], ["N", 0.6667, 0.1667, 0.3493], ["N", 0.8333, 0.5, 0.3493], ["N", 0.0, 0.8333, 0.3493], ["N", 1.0, 0.3333, 0.3493], ["H", 0.3333, 1.0, 0.3284], ["H", 0.1667, 0.1667, 0.3284], ["H", 0.3333, 0.5, 0.3284], ["H", 0.5, 0.8333, 0.3284], ["H", 0.6667, 0.6667, 0.3284], ["H", 0.6667, 0.1667, 0.3284], ["H", 0.8333, 0.5, 0.3284], ["H", 0.0, 0.8333, 0.3284], ["H", 1.0, 0.3333, 0.3284], ["Ga", 0.9831, 0.4822, 0.0034], ["Ga", 0.1636, 0.8314, 0.9986], ["Ga", 0.9991, 0.0004, 0.0025], ["Ga", 0.1682, 0.3304, 0.0018], ["Ga", 0.3323, 0.667, 0.001], ["Ga", 0.3365, 0.1656, 0.9994], ["Ga", 0.5075, 0.5031, 0.999], ["Ga", 0.6682, 0.8393, 0.996], ["Ga", 0.5011, 0.0033, 0.9981], ["Ga", 0.6864, 0.3346, 0.0023], ["Ga", 0.8359, 0.6651, 0.9982], ["Ga", 0.8325, 0.1823, 0.0025], ["N", 0.1578, 0.6592, 0.0113], ["N", 0.3318, 0.9965, 0.0125], ["N", 0.1716, 0.1671, 0.0139], ["N", 0.3377, 0.5, 0.013], ["N", 0.4995, 0.8348, 0.0119], ["N", 0.5095, 0.3339, 0.0105], ["N", 0.6704, 0.6725, 0.0114], ["N", 0.8327, 0.0085, 0.0118], ["N", 0.6608, 0.1612, 0.0156], ["N", 0.8336, 0.5053, 0.0162], ["N", 0.9989, 0.8318, 0.0133], ["N", 0.0071, 0.332, 0.0158], ["Ga", 0.1657, 0.6665, 0.0528], ["Ga", 0.3335, 0.9993, 0.0526], ["Ga", 0.1677, 0.1667, 0.0537], ["Ga", 0.3344, 0.5003, 0.0532], ["Ga", 0.5013, 0.8346, 0.0523], ["Ga", 0.5012, 0.3335, 0.0525], ["Ga", 0.6678, 0.6682, 0.052], ["Ga", 0.8321, 0.0004, 0.0527], ["Ga", 0.6651, 0.1652, 0.0546], ["Ga", 0.833, 0.5014, 0.055], ["Ga", 0.9998, 0.8319, 0.0531], ["Ga", 0.0011, 0.3328, 0.055], ["N", 0.0, 0.5, 0.0664], ["N", 0.1667, 0.8333, 0.0664], ["N", 0.0, 0.0, 0.0664], ["N", 0.1667, 0.3333, 0.0664], ["N", 0.3333, 0.6667, 0.0664], ["N", 0.3333, 0.1667, 0.0664], ["N", 0.5, 0.5, 0.0664], ["N", 0.6667, 0.8333, 0.0664], ["N", 0.5, 0.0, 0.0664], ["N", 0.6667, 0.3333, 0.0664], ["N", 0.8333, 0.6667, 0.0664], ["N", 0.8333, 0.1667, 0.0664], ["Ga", 0.0, 0.5, 0.1066], ["Ga", 0.1667, 0.8333, 0.1066], ["Ga", 0.0, 0.0, 0.1066], ["Ga", 0.1667, 0.3333, 0.1066], ["Ga", 0.3333, 0.6667, 0.1066], ["Ga", 0.3333, 0.1667, 0.1066], ["Ga", 0.5, 0.5, 0.1066], ["Ga", 0.6667, 0.8333, 0.1066], ["Ga", 0.5, 0.0, 0.1066], ["Ga", 0.6667, 0.3333, 0.1066], ["Ga", 0.8333, 0.6667, 0.1066], ["Ga", 0.8333, 0.1667, 0.1066], ["N", 0.1667, 0.6667, 0.1197], ["N", 0.3333, 1.0, 0.1197], ["N", 0.1667, 0.1667, 0.1197], ["N", 0.3333, 0.5, 0.1197], ["N", 0.5, 0.8333, 0.1197], ["N", 0.5, 0.3333, 0.1197], ["N", 0.6667, 0.6667, 0.1197], ["N", 0.8333, 1.0, 0.1197], ["N", 0.6667, 0.1667, 0.1197], ["N", 0.8333, 0.5, 0.1197], ["N", 0.0, 0.8333, 0.1197], ["N", 1.0, 0.3333, 0.1197], ["Ga", 0.1667, 0.6667, 0.1598], ["Ga", 0.3333, 1.0, 0.1598], ["Ga", 0.1667, 0.1667, 0.1598], ["Ga", 0.3333, 0.5, 0.1598], ["Ga", 0.5, 0.8333, 0.1598], ["Ga", 0.5, 0.3333, 0.1598], ["Ga", 0.6667, 0.6667, 0.1598], ["Ga", 0.8333, 1.0, 0.1598], ["Ga", 0.6667, 0.1667, 0.1598], ["Ga", 0.8333, 0.5, 0.1598], ["Ga", 0.0, 0.8333, 0.1598], ["Ga", 1.0, 0.3333, 0.1598], ["N", 0.0, 0.5, 0.173], ["N", 0.1667, 0.8333, 0.173], ["N", 0.0, 0.0, 0.173], ["N", 0.1667, 0.3333, 0.173], ["N", 0.3333, 0.6667, 0.173], ["N", 0.3333, 0.1667, 0.173], ["N", 0.5, 0.5, 0.173], ["N", 0.6667, 0.8333, 0.173], ["N", 0.5, 0.0, 0.173], ["N", 0.6667, 0.3333, 0.173], ["N", 0.8333, 0.6667, 0.173], ["N", 0.8333, 0.1667, 0.173], ["Ga", 0.0, 0.5, 0.2131], ["Ga", 0.1667, 0.8333, 0.2131], ["Ga", 0.0, 0.0, 0.2131], ["Ga", 0.1667, 0.3333, 0.2131], ["Ga", 0.3333, 0.6667, 0.2131], ["Ga", 0.3333, 0.1667, 0.2131], ["Ga", 0.5, 0.5, 0.2131], ["Ga", 0.6667, 0.8333, 0.2131], ["Ga", 0.5, 0.0, 0.2131], ["Ga", 0.6667, 0.3333, 0.2131], ["Ga", 0.8333, 0.6667, 0.2131], ["Ga", 0.8333, 0.1667, 0.2131], ["N", 0.1667, 0.6667, 0.2262], ["N", 0.3333, 1.0, 0.2262], ["N", 0.1667, 0.1667, 0.2262], ["N", 0.3333, 0.5, 0.2262], ["N", 0.5, 0.8333, 0.2262], ["N", 0.5, 0.3333, 0.2262], ["N", 0.6667, 0.6667, 0.2262], ["N", 0.8333, 1.0, 0.2262], ["N", 0.6667, 0.1667, 0.2262], ["N", 0.8333, 0.5, 0.2262], ["N", 0.0, 0.8333, 0.2262], ["N", 1.0, 0.3333, 0.2262], ["H", 0.3333, 1.0, 0.2472], ["H", 0.1667, 0.1667, 0.2472], ["H", 0.3333, 0.5, 0.2472], ["H", 0.5, 0.8333, 0.2472], ["H", 0.6667, 0.6667, 0.2472], ["H", 0.6667, 0.1667, 0.2472], ["H", 0.8333, 0.5, 0.2472], ["H", 0.0, 0.8333, 0.2472], ["H", 1.0, 0.3333, 0.2472], ["O", 0.1756, 0.8375, 0.6125], ["Ti", 0.2245, 0.4719, 0.816], ["O", 0.3399, 0.6924, 0.6127], ["Ti", 0.1703, 0.1731, 0.6277], ["O", 0.1842, 0.1648, 0.6628], ["Ba", 0.7803, 0.0188, 0.6516], ["O", 0.4431, 0.0308, 0.8071], ["O", 0.0172, 0.7932, 0.7956], ["O", 0.5337, 0.0494, 0.9619], ["O", 0.1233, 0.5865, 0.8806], ["O", 0.4632, 0.2802, 0.8273], ["O", 0.6487, 0.4942, 0.6612], ["Ti", 0.811, 0.2328, 0.7119], ["O", 0.9266, 0.1763, 0.8641], ["O", 0.2014, 0.6279, 0.7241], ["O", 0.957, 0.3432, 0.9076], ["Ti", 0.3556, 0.5018, 0.8795], ["Ti", 0.3329, 0.8438, 0.6258], ["O", 0.1165, 0.8188, 0.8582], ["O", 0.523, 0.4963, 0.6114], ["O", 0.6788, 0.8564, 0.9589], ["Ti", 0.6927, 0.6079, 0.6969], ["O", 0.6558, 0.9735, 0.8468], ["O", 0.9027, 0.9097, 0.7634], ["O", 0.8793, 0.6458, 0.8394], ["Ti", 0.0129, 0.8454, 0.8302], ["O", 0.4644, 0.6653, 0.8647], ["O", 0.7408, 0.6689, 0.7348], ["Ba", 0.9264, 0.1205, 0.9314], ["O", 0.2032, 0.6238, 0.8146], ["O", 0.8907, 0.6181, 0.8987], ["O", 0.5084, 0.5175, 0.7055], ["O", 0.3222, 0.1761, 0.6127], ["Ti", 0.2881, 0.7491, 0.6934], ["Ba", 0.7177, 0.8906, 0.7289], ["Ti", 0.6774, 0.4981, 0.6254], ["O", 0.3191, 0.1548, 0.9612], ["O", 0.483, 0.4975, 0.9606], ["Ti", 0.8626, 0.7294, 0.7663], ["O", 0.7289, 0.5962, 0.7875], ["Ba", 0.5035, 0.4501, 0.7586], ["Ti", 0.1582, 0.001, 0.9481], ["O", 0.4655, 0.8634, 0.7095], ["O", 0.9013, 0.4245, 0.8541], ["O", 0.7324, 0.2146, 0.7971], ["O", 0.8528, 0.195, 0.6122], ["Ti", 0.9985, 0.351, 0.6274], ["O", 0.9408, 0.4151, 0.7182], ["Ba", 0.5542, 0.2461, 0.9329], ["Ti", 0.0163, 0.3805, 0.8735], ["Ti", 0.9814, 0.6268, 0.8684], ["O", 0.7369, 0.7738, 0.681], ["O", 0.7561, 0.923, 0.8985], ["Ti", 0.3484, 0.1359, 0.8063], ["O", 0.6606, 0.1399, 0.6882], ["O", 0.3399, 0.8841, 0.6614], ["O", 0.6167, 0.9342, 0.7779], ["Ba", 0.7296, 0.6944, 0.9271], ["O", 0.9716, 0.3113, 0.6623], ["O", 0.1997, 0.4052, 0.8552], ["O", 0.164, 0.8427, 0.96], ["O", 0.8309, 0.6557, 0.6129], ["Ba", 0.3595, 0.8228, 0.8502], ["O", 0.0053, 0.5044, 0.6134], ["O", 0.3112, 0.5212, 0.9153], ["O", 0.4756, 0.0897, 0.8926], ["O", 0.0121, 0.0141, 0.6157], ["Ba", 0.4771, 0.1792, 0.6548], ["O", 0.6782, 0.1617, 0.7408], ["Ba", 0.2756, 0.136, 0.8737], ["O", 0.1774, 0.0384, 0.8243], ["O", 0.8389, 0.3342, 0.9768], ["Ba", 0.4899, 0.6392, 0.6487], ["Ba", 0.1622, 0.3833, 0.6989], ["O", 0.6613, 0.8384, 0.616], ["Ti", 0.8019, 0.9854, 0.8638], ["O", 0.1187, 0.0289, 0.9148], ["Ba", 0.1849, 0.9917, 0.7391], ["Ba", 0.4998, 0.8704, 0.9277], ["Ti", 0.5866, 0.0759, 0.7788], ["Ba", 0.0012, 0.7989, 0.6532], ["O", 0.42, 0.9923, 0.7526], ["O", 0.3853, 0.5311, 0.7967], ["O", 0.0769, 0.3508, 0.7974], ["Ti", 0.3198, 0.4928, 0.951], ["O", 0.1585, 0.3442, 0.9636], ["O", 0.4552, 0.4176, 0.8817], ["O", 0.4816, 0.0019, 0.6126], ["O", 0.1329, 0.7799, 0.6979], ["Ti", 0.5086, 0.0491, 0.7181], ["Ba", 0.9265, 0.4922, 0.7983], ["Ba", 0.6466, 0.203, 0.8497], ["O", 0.6629, 0.3373, 0.6129], ["O", 0.0113, 0.9991, 0.9651], ["Ba", 0.0279, 0.5754, 0.9363], ["O", 0.3319, 0.1917, 0.7728], ["O", 0.1554, 0.3307, 0.6141], ["Ti", 0.0055, 0.6102, 0.7168], ["O", 0.3223, 0.6514, 0.9628], ["O", 0.2694, 0.6118, 0.6721], ["O", 0.9853, 0.6705, 0.7499], ["O", 0.8821, 0.9032, 0.8401], ["Ba", 0.6162, 0.5768, 0.8349], ["O", 0.902, 0.1406, 0.7126], ["Ba", 0.3376, 0.7375, 0.7686], ["O", 0.8651, 0.5977, 0.6955], ["O", 0.4003, 0.1091, 0.7058], ["O", 0.8393, 0.6201, 0.9627], ["Ba", 0.8948, 0.0885, 0.7998]]}, "structure_after_r2scan": {"lattice_angstrom": [[9.567, 5.524, 0.0], [-9.567, 5.524, 0.0], [0.0, 0.0, 48.75]], "sites_fractional": [["Ga", 0.9989, 0.5032, 0.5757], ["Ga", 0.1644, 0.8336, 0.575], ["Ga", 0.9953, 0.9976, 0.5769], ["Ga", 0.1657, 0.3342, 0.5743], ["Ga", 0.333, 0.6678, 0.5747], ["Ga", 0.3338, 0.1662, 0.575], ["Ga", 0.5004, 0.4985, 0.5736], ["Ga", 0.6627, 0.831, 0.5788], ["Ga", 0.4995, 0.9995, 0.5755], ["Ga", 0.6648, 0.3284, 0.5745], ["Ga", 0.8303, 0.6648, 0.5754], ["Ga", 0.8332, 0.1662, 0.5744], ["N", 0.1651, 0.6672, 0.562], ["N", 0.3321, 0.9999, 0.5621], ["N", 0.1638, 0.1653, 0.5628], ["N", 0.3327, 0.4999, 0.5625], ["N", 0.5003, 0.8339, 0.5622], ["N", 0.4988, 0.3303, 0.5614], ["N", 0.6663, 0.6681, 0.5622], ["N", 0.8311, 0.9976, 0.5632], ["N", 0.6656, 0.1638, 0.5621], ["N", 0.8312, 0.4983, 0.5622], ["N", 0.9971, 0.8329, 0.5631], ["N", 0.0005, 0.3359, 0.562], ["Ga", 0.1664, 0.6666, 0.5222], ["Ga", 0.3335, 0.0, 0.5223], ["Ga", 0.166, 0.166, 0.5225], ["Ga", 0.3333, 0.5003, 0.5221], ["Ga", 0.5011, 0.8338, 0.5226], ["Ga", 0.4998, 0.3327, 0.5219], ["Ga", 0.6672, 0.6681, 0.5226], ["Ga", 0.8326, 0.9987, 0.523], ["Ga", 0.6662, 0.166, 0.5221], ["Ga", 0.8333, 0.5, 0.5223], ["Ga", 0.9995, 0.8334, 0.5226], ["Ga", 0.0001, 0.3341, 0.5222], ["N", 0.0, 0.5, 0.5091], ["N", 0.1667, 0.8333, 0.5091], ["N", 0.0, 0.0, 0.5091], ["N", 0.1667, 0.3333, 0.5091], ["N", 0.3333, 0.6667, 0.5091], ["N", 0.3333, 0.1667, 0.5091], ["N", 0.5, 0.5, 0.5091], ["N", 0.6667, 0.8333, 0.5091], ["N", 0.5, 0.0, 0.5091], ["N", 0.6667, 0.3333, 0.5091], ["N", 0.8333, 0.6667, 0.5091], ["N", 0.8333, 0.1667, 0.5091], ["Ga", 0.0, 0.5, 0.469], ["Ga", 0.1667, 0.8333, 0.469], ["Ga", 0.0, 0.0, 0.469], ["Ga", 0.1667, 0.3333, 0.469], ["Ga", 0.3333, 0.6667, 0.469], ["Ga", 0.3333, 0.1667, 0.469], ["Ga", 0.5, 0.5, 0.469], ["Ga", 0.6667, 0.8333, 0.469], ["Ga", 0.5, 0.0, 0.469], ["Ga", 0.6667, 0.3333, 0.469], ["Ga", 0.8333, 0.6667, 0.469], ["Ga", 0.8333, 0.1667, 0.469], ["N", 0.1667, 0.6667, 0.4559], ["N", 0.3333, 1.0, 0.4559], ["N", 0.1667, 0.1667, 0.4559], ["N", 0.3333, 0.5, 0.4559], ["N", 0.5, 0.8333, 0.4559], ["N", 0.5, 0.3333, 0.4559], ["N", 0.6667, 0.6667, 0.4559], ["N", 0.8333, 1.0, 0.4559], ["N", 0.6667, 0.1667, 0.4559], ["N", 0.8333, 0.5, 0.4559], ["N", 0.0, 0.8333, 0.4559], ["N", 1.0, 0.3333, 0.4559], ["Ga", 0.1667, 0.6667, 0.4157], ["Ga", 0.3333, 1.0, 0.4157], ["Ga", 0.1667, 0.1667, 0.4157], ["Ga", 0.3333, 0.5, 0.4157], ["Ga", 0.5, 0.8333, 0.4157], ["Ga", 0.5, 0.3333, 0.4157], ["Ga", 0.6667, 0.6667, 0.4157], ["Ga", 0.8333, 1.0, 0.4157], ["Ga", 0.6667, 0.1667, 0.4157], ["Ga", 0.8333, 0.5, 0.4157], ["Ga", 0.0, 0.8333, 0.4157], ["Ga", 1.0, 0.3333, 0.4157], ["N", 0.0, 0.5, 0.4026], ["N", 0.1667, 0.8333, 0.4026], ["N", 0.0, 0.0, 0.4026], ["N", 0.1667, 0.3333, 0.4026], ["N", 0.3333, 0.6667, 0.4026], ["N", 0.3333, 0.1667, 0.4026], ["N", 0.5, 0.5, 0.4026], ["N", 0.6667, 0.8333, 0.4026], ["N", 0.5, 0.0, 0.4026], ["N", 0.6667, 0.3333, 0.4026], ["N", 0.8333, 0.6667, 0.4026], ["N", 0.8333, 0.1667, 0.4026], ["Ga", 0.0, 0.5, 0.3624], ["Ga", 0.1667, 0.8333, 0.3624], ["Ga", 0.0, 0.0, 0.3624], ["Ga", 0.1667, 0.3333, 0.3624], ["Ga", 0.3333, 0.6667, 0.3624], ["Ga", 0.3333, 0.1667, 0.3624], ["Ga", 0.5, 0.5, 0.3624], ["Ga", 0.6667, 0.8333, 0.3624], ["Ga", 0.5, 0.0, 0.3624], ["Ga", 0.6667, 0.3333, 0.3624], ["Ga", 0.8333, 0.6667, 0.3624], ["Ga", 0.8333, 0.1667, 0.3624], ["N", 0.1667, 0.6667, 0.3493], ["N", 0.3333, 1.0, 0.3493], ["N", 0.1667, 0.1667, 0.3493], ["N", 0.3333, 0.5, 0.3493], ["N", 0.5, 0.8333, 0.3493], ["N", 0.5, 0.3333, 0.3493], ["N", 0.6667, 0.6667, 0.3493], ["N", 0.8333, 1.0, 0.3493], ["N", 0.6667, 0.1667, 0.3493], ["N", 0.8333, 0.5, 0.3493], ["N", 0.0, 0.8333, 0.3493], ["N", 1.0, 0.3333, 0.3493], ["H", 0.3333, 1.0, 0.3284], ["H", 0.1667, 0.1667, 0.3284], ["H", 0.3333, 0.5, 0.3284], ["H", 0.5, 0.8333, 0.3284], ["H", 0.6667, 0.6667, 0.3284], ["H", 0.6667, 0.1667, 0.3284], ["H", 0.8333, 0.5, 0.3284], ["H", 0.0, 0.8333, 0.3284], ["H", 1.0, 0.3333, 0.3284], ["Ga", 0.9833, 0.4824, 0.0035], ["Ga", 0.1639, 0.8308, 0.9987], ["Ga", 0.9998, 0.0006, 0.0025], ["Ga", 0.1689, 0.3317, 0.001], ["Ga", 0.3328, 0.6672, 0.0011], ["Ga", 0.3358, 0.1649, 0.9991], ["Ga", 0.5068, 0.5029, 0.9994], ["Ga", 0.6686, 0.8386, 0.9957], ["Ga", 0.5021, 0.0039, 0.9979], ["Ga", 0.6867, 0.3355, 0.0018], ["Ga", 0.8361, 0.6643, 0.9984], ["Ga", 0.8328, 0.1828, 0.0019], ["N", 0.1584, 0.6593, 0.0115], ["N", 0.3321, 0.9967, 0.0124], ["N", 0.172, 0.1683, 0.0136], ["N", 0.3375, 0.5002, 0.0131], ["N", 0.5004, 0.8351, 0.0119], ["N", 0.5089, 0.3334, 0.0105], ["N", 0.6706, 0.672, 0.0116], ["N", 0.8331, 0.0086, 0.0116], ["N", 0.6621, 0.1626, 0.0155], ["N", 0.8338, 0.5045, 0.0164], ["N", 0.9995, 0.832, 0.0134], ["N", 0.0075, 0.3319, 0.0156], ["Ga", 0.1656, 0.6664, 0.0528], ["Ga", 0.3336, 0.9994, 0.0525], ["Ga", 0.1678, 0.1671, 0.0534], ["Ga", 0.3341, 0.5, 0.0531], ["Ga", 0.5014, 0.8348, 0.0522], ["Ga", 0.5013, 0.3333, 0.0523], ["Ga", 0.6679, 0.6682, 0.052], ["Ga", 0.8321, 0.0006, 0.0525], ["Ga", 0.6652, 0.1654, 0.0544], ["Ga", 0.8328, 0.5013, 0.055], ["Ga", 0.9997, 0.8319, 0.053], ["Ga", 0.0012, 0.3327, 0.0548], ["N", 0.0, 0.5, 0.0664], ["N", 0.1667, 0.8333, 0.0664], ["N", 0.0, 0.0, 0.0664], ["N", 0.1667, 0.3333, 0.0664], ["N", 0.3333, 0.6667, 0.0664], ["N", 0.3333, 0.1667, 0.0664], ["N", 0.5, 0.5, 0.0664], ["N", 0.6667, 0.8333, 0.0664], ["N", 0.5, 0.0, 0.0664], ["N", 0.6667, 0.3333, 0.0664], ["N", 0.8333, 0.6667, 0.0664], ["N", 0.8333, 0.1667, 0.0664], ["Ga", 0.0, 0.5, 0.1066], ["Ga", 0.1667, 0.8333, 0.1066], ["Ga", 0.0, 0.0, 0.1066], ["Ga", 0.1667, 0.3333, 0.1066], ["Ga", 0.3333, 0.6667, 0.1066], ["Ga", 0.3333, 0.1667, 0.1066], ["Ga", 0.5, 0.5, 0.1066], ["Ga", 0.6667, 0.8333, 0.1066], ["Ga", 0.5, 0.0, 0.1066], ["Ga", 0.6667, 0.3333, 0.1066], ["Ga", 0.8333, 0.6667, 0.1066], ["Ga", 0.8333, 0.1667, 0.1066], ["N", 0.1667, 0.6667, 0.1197], ["N", 0.3333, 1.0, 0.1197], ["N", 0.1667, 0.1667, 0.1197], ["N", 0.3333, 0.5, 0.1197], ["N", 0.5, 0.8333, 0.1197], ["N", 0.5, 0.3333, 0.1197], ["N", 0.6667, 0.6667, 0.1197], ["N", 0.8333, 1.0, 0.1197], ["N", 0.6667, 0.1667, 0.1197], ["N", 0.8333, 0.5, 0.1197], ["N", 0.0, 0.8333, 0.1197], ["N", 1.0, 0.3333, 0.1197], ["Ga", 0.1667, 0.6667, 0.1598], ["Ga", 0.3333, 1.0, 0.1598], ["Ga", 0.1667, 0.1667, 0.1598], ["Ga", 0.3333, 0.5, 0.1598], ["Ga", 0.5, 0.8333, 0.1598], ["Ga", 0.5, 0.3333, 0.1598], ["Ga", 0.6667, 0.6667, 0.1598], ["Ga", 0.8333, 1.0, 0.1598], ["Ga", 0.6667, 0.1667, 0.1598], ["Ga", 0.8333, 0.5, 0.1598], ["Ga", 0.0, 0.8333, 0.1598], ["Ga", 1.0, 0.3333, 0.1598], ["N", 0.0, 0.5, 0.173], ["N", 0.1667, 0.8333, 0.173], ["N", 0.0, 0.0, 0.173], ["N", 0.1667, 0.3333, 0.173], ["N", 0.3333, 0.6667, 0.173], ["N", 0.3333, 0.1667, 0.173], ["N", 0.5, 0.5, 0.173], ["N", 0.6667, 0.8333, 0.173], ["N", 0.5, 0.0, 0.173], ["N", 0.6667, 0.3333, 0.173], ["N", 0.8333, 0.6667, 0.173], ["N", 0.8333, 0.1667, 0.173], ["Ga", 0.0, 0.5, 0.2131], ["Ga", 0.1667, 0.8333, 0.2131], ["Ga", 0.0, 0.0, 0.2131], ["Ga", 0.1667, 0.3333, 0.2131], ["Ga", 0.3333, 0.6667, 0.2131], ["Ga", 0.3333, 0.1667, 0.2131], ["Ga", 0.5, 0.5, 0.2131], ["Ga", 0.6667, 0.8333, 0.2131], ["Ga", 0.5, 0.0, 0.2131], ["Ga", 0.6667, 0.3333, 0.2131], ["Ga", 0.8333, 0.6667, 0.2131], ["Ga", 0.8333, 0.1667, 0.2131], ["N", 0.1667, 0.6667, 0.2262], ["N", 0.3333, 1.0, 0.2262], ["N", 0.1667, 0.1667, 0.2262], ["N", 0.3333, 0.5, 0.2262], ["N", 0.5, 0.8333, 0.2262], ["N", 0.5, 0.3333, 0.2262], ["N", 0.6667, 0.6667, 0.2262], ["N", 0.8333, 1.0, 0.2262], ["N", 0.6667, 0.1667, 0.2262], ["N", 0.8333, 0.5, 0.2262], ["N", 0.0, 0.8333, 0.2262], ["N", 1.0, 0.3333, 0.2262], ["H", 0.3333, 1.0, 0.2472], ["H", 0.1667, 0.1667, 0.2472], ["H", 0.3333, 0.5, 0.2472], ["H", 0.5, 0.8333, 0.2472], ["H", 0.6667, 0.6667, 0.2472], ["H", 0.6667, 0.1667, 0.2472], ["H", 0.8333, 0.5, 0.2472], ["H", 0.0, 0.8333, 0.2472], ["H", 1.0, 0.3333, 0.2472], ["O", 0.1708, 0.8317, 0.6131], ["Ti", 0.2151, 0.4376, 0.8171], ["O", 0.3329, 0.6821, 0.6123], ["Ti", 0.1662, 0.1659, 0.6276], ["O", 0.1835, 0.1613, 0.6628], ["Ba", 0.7682, 0.0107, 0.6509], ["O", 0.4317, 0.9951, 0.808], ["O", 0.0026, 0.7606, 0.7956], ["O", 0.5351, 0.0477, 0.9617], ["O", 0.111, 0.5604, 0.8797], ["O", 0.4537, 0.2459, 0.8284], ["O", 0.6245, 0.4645, 0.6609], ["Ti", 0.7899, 0.1976, 0.7122], ["O", 0.8968, 0.1458, 0.8663], ["O", 0.1824, 0.5906, 0.7234], ["O", 0.9626, 0.3273, 0.9094], ["Ti", 0.3399, 0.4762, 0.8794], ["Ti", 0.3276, 0.8331, 0.6259], ["O", 0.1022, 0.7879, 0.8584], ["O", 0.5126, 0.4866, 0.6109], ["O", 0.6794, 0.8521, 0.9587], ["Ti", 0.6729, 0.5742, 0.697], ["O", 0.6363, 0.9341, 0.8471], ["O", 0.8891, 0.8766, 0.7632], ["O", 0.8647, 0.6192, 0.8397], ["Ti", 0.9986, 0.8136, 0.8303], ["O", 0.4352, 0.6131, 0.8565], ["O", 0.7237, 0.6366, 0.7351], ["Ba", 0.9127, 0.0935, 0.9297], ["O", 0.198, 0.5912, 0.8128], ["O", 0.8754, 0.5897, 0.8994], ["O", 0.4893, 0.4788, 0.7065], ["O", 0.3178, 0.1683, 0.613], ["Ti", 0.2674, 0.708, 0.6925], ["Ba", 0.7066, 0.8609, 0.7289], ["Ti", 0.6622, 0.4808, 0.6253], ["O", 0.3181, 0.151, 0.961], ["O", 0.4827, 0.4982, 0.961], ["Ti", 0.8464, 0.6943, 0.766], ["O", 0.7178, 0.5549, 0.7872], ["Ba", 0.4938, 0.4074, 0.7582], ["Ti", 0.157, 0.9954, 0.9482], ["O", 0.4476, 0.821, 0.7092], ["O", 0.8838, 0.3966, 0.8553], ["O", 0.7182, 0.1782, 0.7962], ["O", 0.8517, 0.1884, 0.6119], ["Ti", 0.9958, 0.3434, 0.6275], ["O", 0.9194, 0.3772, 0.7204], ["Ba", 0.5483, 0.2383, 0.9318], ["Ti", 0.0027, 0.3539, 0.8743], ["Ti", 0.9652, 0.5974, 0.8689], ["O", 0.7182, 0.7409, 0.6815], ["O", 0.7383, 0.888, 0.8983], ["Ti", 0.3401, 0.1013, 0.8071], ["O", 0.639, 0.1132, 0.6883], ["O", 0.3343, 0.8544, 0.6619], ["O", 0.6059, 0.8941, 0.779], ["Ba", 0.716, 0.6745, 0.9276], ["O", 0.9615, 0.2961, 0.662], ["O", 0.1777, 0.3667, 0.8573], ["O", 0.1624, 0.8373, 0.9602], ["O", 0.818, 0.6405, 0.6133], ["Ba", 0.3434, 0.7887, 0.8482], ["O", 0.9999, 0.4964, 0.6136], ["O", 0.3381, 0.5469, 0.9144], ["O", 0.4699, 0.0684, 0.8939], ["O", 0.0078, 0.0077, 0.6157], ["Ba", 0.4623, 0.164, 0.6574], ["O", 0.6612, 0.1117, 0.7409], ["Ba", 0.268, 0.1087, 0.8734], ["O", 0.1695, 0.0057, 0.8244], ["O", 0.8403, 0.3365, 0.9764], ["Ba", 0.4822, 0.6285, 0.6484], ["Ba", 0.1474, 0.3446, 0.6989], ["O", 0.6567, 0.8286, 0.6156], ["Ti", 0.7856, 0.9535, 0.8639], ["O", 0.1131, 0.0168, 0.9148], ["Ba", 0.169, 0.9411, 0.7435], ["Ba", 0.4941, 0.8657, 0.9269], ["Ti", 0.5717, 0.0335, 0.7791], ["Ba", 0.9865, 0.7767, 0.6529], ["O", 0.4061, 0.9456, 0.7533], ["O", 0.3667, 0.4811, 0.7959], ["O", 0.062, 0.3153, 0.8001], ["Ti", 0.3241, 0.498, 0.9501], ["O", 0.1636, 0.3485, 0.9627], ["O", 0.4347, 0.388, 0.8834], ["O", 0.4789, 0.9928, 0.6134], ["O", 0.1085, 0.7329, 0.695], ["Ti", 0.4882, 0.0044, 0.718], ["Ba", 0.9201, 0.4643, 0.7986], ["Ba", 0.6384, 0.1675, 0.8495], ["O", 0.6513, 0.3232, 0.6125], ["O", 0.0128, 0.998, 0.9653], ["Ba", 0.0214, 0.5625, 0.9368], ["O", 0.3248, 0.1534, 0.7732], ["O", 0.1519, 0.3234, 0.6139], ["Ti", 0.9843, 0.5717, 0.716], ["O", 0.3226, 0.6521, 0.963], ["O", 0.2516, 0.5719, 0.6715], ["O", 0.9707, 0.6419, 0.7486], ["O", 0.8759, 0.882, 0.8404], ["Ba", 0.5965, 0.5289, 0.8341], ["O", 0.8814, 0.106, 0.7091], ["Ba", 0.338, 0.6873, 0.7664], ["O", 0.8381, 0.5541, 0.6958], ["O", 0.3733, 0.0598, 0.7072], ["O", 0.8377, 0.6158, 0.9631], ["Ba", 0.881, 0.0531, 0.7994]]}, "definitions": "The barrier for holes is the channel's valence edge less the insulator's, and that for electrons is the insulator's conduction edge less the channel's. By our own rule, the glass's valence edge passes over one filled level for every 20 anions, which in oxides usually puts it 0.2 to 0.7 eV under the highest, and with nitrogen can put it further. Its conduction edge passes over up to as many empty levels that are spread over fewer than ten atoms.", "run_times": ["r²SCAN and HSE06 on the channel's crystal (4 atoms): 11 s on 16 vCPUs (Intel Xeon).", "melt, quench and vibrations of the glass with PET-MAD, 6 runs (100 atoms): 1,839 to 3,179 s each on 4 vCPUs (AMD EPYC).", "r²SCAN relaxation of the glass in the DFT code, 6 runs (100 atoms): 161 to 1,033 s each on 16 vCPUs (AMD EPYC, Intel Xeon).", "levels of the glass in the DFT code, once with HSE06 and twice with dielectric-dependent PBE0, 6 runs (100 atoms): 462 to 707 s each on 16 vCPUs (AMD EPYC, Intel Xeon).", "melt and quench of the insulator on the channel with PET-MAD, 10 runs (277 atoms): 1,230 to 12,108 s each on 16 vCPUs (AMD EPYC, Intel Xeon).", "r²SCAN relaxation of the stack in the DFT code, 10 runs (367 atoms): 346 to 1,459 s each on 16 vCPUs (AMD EPYC, Intel Xeon)."]}